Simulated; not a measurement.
{"material": "amorphous Ho₀.₆Al₀.₄O₁.₅ on 3C-SiC", "family": "amorphous insulators on silicon, germanium and other cubic channels", "design": {"channel": "3C-SiC", "host": "Ho", "guest": "Al", "share": 0.4, "nitrogen": 0}, "what": "one periodic stack of amorphous Ho₀.₆Al₀.₄O₁.₅ and 3C-SiC(001), with two interfaces", "formula": "Al14Ho20C60O71Si70", "method": "A stack is periodic, with two abrupt interfaces on 3C-SiC(001), and has no native oxide, interlayer, hydrogen or fixed charge. Both of the channel's faces end in Si. The insulator has just enough extra anions to take the electrons of the faces' cut bonds. The insulator was melted and quenched between the faces by the learned potential PET-MAD, with every mass set to 25 u, under restraints that keep the channel whole, its back bonds free of anions, the anions apart and the film unpolarised. Then r²SCAN relaxed it for up to about eight steps at one k-point, with the channel's inner planes held, and lined up the two sides by the potentials at their atoms. The insulator's edges are medians over 6 cells of the glass alone, which PET-MAD quenched and r²SCAN relaxed. They are from PBE0 with 1/ε∞ of exact exchange, in one snapshot of PET-MAD's zero-point and 300 K vibrations. The channel's edges are HSE06's at r²SCAN's lattice, with the valence edge raised as spin–orbit coupling raises r²SCAN's. The code is our DFT code, but for the channel's lattice and spin–orbit shift and the glass's ε∞, which are VASP's.", "check_against_measurements": {"summary": "This method failed its check, against internal photoemission from one group on 12 channels and photoemission from seven groups on silicon. Between channels, a change in the insulator's conduction edge over the channel's valence edge was 0.68 eV off (root mean square), where 0.5 was allowed and predicting no change gives 0.70. A change of insulator was 0.69 eV off for electrons, against 0.64, and 0.87 for holes, against 0.92. Without silica, both were about twice as far off as predicting no change. Against internal photoemission, the conduction edges of insulators other than silica lay 0.5 eV too low on silicon, on average, and 0.5 eV too high on germanium. Barriers for holes were 0.7 eV too high on average, and Al₂O₃'s and HfO₂'s on silicon 0.9 to 2.3 eV too high. Nine of the alloy channels weren't compared, SiGe among them. The channel's gap, which the barrier for electrons subtracts, is unchecked, as are the density, the permittivity and the bonds.", "properties": {}}, "known_limit": "Where our DFT code holds a lanthanide's 4f shell in the core, it uses pslibrary's PAW files with an added f projector. That projector was set by agreement with VASP, so a repeat in VASP isn't wholly independent.", "caveats": ["The potential feels no long-range field, and it sets where the ions near the interface end up, and so the interface's dipole. Melting eight pairs again in r²SCAN moved their mean barriers by up to 0.7 eV, and the standard errors leave that out.", "A stack has a gap if r²SCAN gives it over 0.3 eV at its one k-point. The others are averaged in, and the mean is unsound if they are the majority.", "The learned potential treated Ho as Y. DFT has Ho with its 4f shell in the core, so the edges leave out any 4f levels.", "By our own rule, a cell is partly crystallised if its cations' strongest Bragg peak is over half a perfect crystal's. Glassy ones have 0.15 to 0.4 of it, and some lie between.", "The hybrid's gaps of these glasses can miss those of real films by about 2 eV either way. Silica's is 9.9 eV against a measured 8.9 (Afanas'ev and Stesmans, 2000)."], "this_stack": {"electron_barrier_ev": 3.139, "hole_barrier_ev": 0.782, "r2scan_gap_at_one_k_point_ev": 2.258}, "mean_of_all_stacks": {"electron_barrier_ev": 2.908, "hole_barrier_ev": 1.012, "percent_with_a_gap": 100.0}, "partly_crystallised": false, "strongest_bragg_peak_of_the_cations": 0.242, "mean_atom_of_the_channel_faces": {"bonds_to_insulator_anions": 2.0, "bonds_to_insulator_cations": 0.0, "bonds_along_the_face": 0.0, "share_with_under_four_bonds": 0.0}, "largest_force_left_ev_angstrom": 0.547, "quench_ps": 13.8, "structure_from_learned_potential": {"lattice_angstrom": [[8.708, 4.354, 0.0], [-4.354, 8.708, 0.0], [0.0, 0.0, 30.352]], "sites_fractional": [["Si", 0.9832, 0.9869, 0.4344], ["Si", 0.326, 0.126, 0.4367], ["Si", 0.1965, 0.3981, 0.4295], ["Si", 0.4946, 0.5031, 0.4275], ["Si", 0.4202, 0.8144, 0.4383], ["Si", 0.7027, 0.9014, 0.4239], ["Si", 0.618, 0.2072, 0.4262], ["Si", 0.9034, 0.3014, 0.4287], ["Si", 0.78, 0.5966, 0.4271], ["Si", 0.0705, 0.6789, 0.4333], ["C", 0.255, 0.2519, 0.395], ["C", 0.3506, 0.9585, 0.4015], ["C", 0.4433, 0.6581, 0.3969], ["C", 0.5514, 0.354, 0.3931], ["C", 0.654, 0.0545, 0.3918], ["C", 0.7454, 0.7476, 0.3913], ["C", 0.8468, 0.4489, 0.3938], ["C", 0.9548, 0.1453, 0.3968], ["C", 0.0458, 0.8425, 0.3979], ["C", 0.1435, 0.5467, 0.395], ["Si", 0.1036, 0.1974, 0.3595], ["Si", 0.1997, 0.9005, 0.3624], ["Si", 0.2957, 0.6031, 0.3598], ["Si", 0.4007, 0.301, 0.3577], ["Si", 0.4979, 0.0021, 0.3592], ["Si", 0.594, 0.7002, 0.3578], ["Si", 0.6999, 0.4006, 0.3571], ["Si", 0.8051, 0.1008, 0.3576], ["Si", 0.9, 0.7979, 0.3581], ["Si", 0.9976, 0.4987, 0.3578], ["C", 0.15, 0.05, 0.3228], ["C", 0.45, 0.15, 0.3228], ["C", 0.35, 0.45, 0.3228], ["C", 0.65, 0.55, 0.3228], ["C", 0.55, 0.85, 0.3228], ["C", 0.85, 0.95, 0.3228], ["C", 0.75, 0.25, 0.3228], ["C", 0.05, 0.35, 0.3228], ["C", 0.95, 0.65, 0.3228], ["C", 0.25, 0.75, 0.3228], ["Si", 0.0, 0.0, 0.2869], ["Si", 0.3, 0.1, 0.2869], ["Si", 0.2, 0.4, 0.2869], ["Si", 0.5, 0.5, 0.2869], ["Si", 0.4, 0.8, 0.2869], ["Si", 0.7, 0.9, 0.2869], ["Si", 0.6, 0.2, 0.2869], ["Si", 0.9, 0.3, 0.2869], ["Si", 0.8, 0.6, 0.2869], ["Si", 0.1, 0.7, 0.2869], ["C", 0.25, 0.25, 0.251], ["C", 0.35, 0.95, 0.251], ["C", 0.45, 0.65, 0.251], ["C", 0.55, 0.35, 0.251], ["C", 0.65, 0.05, 0.251], ["C", 0.75, 0.75, 0.251], ["C", 0.85, 0.45, 0.251], ["C", 0.95, 0.15, 0.251], ["C", 0.05, 0.85, 0.251], ["C", 0.15, 0.55, 0.251], ["Si", 0.1, 0.2, 0.2152], ["Si", 0.2, 0.9, 0.2152], ["Si", 0.3, 0.6, 0.2152], ["Si", 0.4, 0.3, 0.2152], ["Si", 0.5, 1.0, 0.2152], ["Si", 0.6, 0.7, 0.2152], ["Si", 0.7, 0.4, 0.2152], ["Si", 0.8, 0.1, 0.2152], ["Si", 0.9, 0.8, 0.2152], ["Si", 1.0, 0.5, 0.2152], ["C", 0.15, 0.05, 0.1793], ["C", 0.45, 0.15, 0.1793], ["C", 0.35, 0.45, 0.1793], ["C", 0.65, 0.55, 0.1793], ["C", 0.55, 0.85, 0.1793], ["C", 0.85, 0.95, 0.1793], ["C", 0.75, 0.25, 0.1793], ["C", 0.05, 0.35, 0.1793], ["C", 0.95, 0.65, 0.1793], ["C", 0.25, 0.75, 0.1793], ["Si", 0.0, 0.0, 0.1435], ["Si", 0.3, 0.1, 0.1435], ["Si", 0.2, 0.4, 0.1435], ["Si", 0.5, 0.5, 0.1435], ["Si", 0.4, 0.8, 0.1435], ["Si", 0.7, 0.9, 0.1435], ["Si", 0.6, 0.2, 0.1435], ["Si", 0.9, 0.3, 0.1435], ["Si", 0.8, 0.6, 0.1435], ["Si", 0.1, 0.7, 0.1435], ["C", 0.25, 0.25, 0.1076], ["C", 0.35, 0.95, 0.1076], ["C", 0.45, 0.65, 0.1076], ["C", 0.55, 0.35, 0.1076], ["C", 0.65, 0.05, 0.1076], ["C", 0.75, 0.75, 0.1076], ["C", 0.85, 0.45, 0.1076], ["C", 0.95, 0.15, 0.1076], ["C", 0.05, 0.85, 0.1076], ["C", 0.15, 0.55, 0.1076], ["Si", 0.0982, 0.2037, 0.0737], ["Si", 0.2006, 0.8995, 0.0727], ["Si", 0.3006, 0.6001, 0.0693], ["Si", 0.3995, 0.3009, 0.0724], ["Si", 0.5016, 0.9954, 0.0736], ["Si", 0.5959, 0.6973, 0.0701], ["Si", 0.6975, 0.4014, 0.0712], ["Si", 0.8001, 0.1001, 0.0733], ["Si", 0.9008, 0.8007, 0.0715], ["Si", 0.0028, 0.5033, 0.0708], ["C", 0.1458, 0.0544, 0.0394], ["C", 0.4522, 0.1454, 0.0395], ["C", 0.3461, 0.4438, 0.0324], ["C", 0.641, 0.5466, 0.031], ["C", 0.5502, 0.8509, 0.0353], ["C", 0.8476, 0.9536, 0.0363], ["C", 0.7524, 0.2483, 0.0369], ["C", 0.0501, 0.3498, 0.036], ["C", 0.9547, 0.654, 0.0327], ["C", 0.2554, 0.7562, 0.0339], ["Si", 0.995, 0.0171, 0.0042], ["Si", 0.2991, 0.0993, 0.0074], ["Si", 0.1981, 0.3736, 0.997], ["Si", 0.4918, 0.4671, 0.9923], ["Si", 0.4039, 0.8209, 0.9961], ["Si", 0.7012, 0.8963, 0.0005], ["Si", 0.6041, 0.1822, 0.0059], ["Si", 0.8986, 0.309, 0.002], ["Si", 0.7989, 0.6019, 1.0], ["Si", 0.1025, 0.7294, 0.997], ["O", 0.663, 0.8422, 0.7496], ["O", 0.1701, 0.6806, 0.9521], ["O", 0.2319, 0.9667, 0.6515], ["Ho", 0.44, 0.7589, 0.5521], ["O", 0.2917, 0.4014, 0.8692], ["O", 0.9109, 0.649, 0.4561], ["O", 0.5668, 0.2962, 0.7386], ["O", 0.333, 0.9678, 0.9764], ["O", 0.2515, 0.1772, 0.4814], ["O", 0.1087, 0.0381, 0.7534], ["Ho", 0.1527, 0.669, 0.7322], ["Ho", 0.6458, 0.2875, 0.9002], ["O", 0.7314, 0.8825, 0.6633], ["O", 0.4144, 0.3913, 0.6386], ["Ho", 0.314, 0.1544, 0.8441], ["O", 0.233, 0.2429, 0.6997], ["Al", 0.1732, 0.9238, 0.5998], ["Al", 0.6857, 0.0686, 0.6692], ["O", 0.6943, 0.4615, 0.597], ["O", 0.5046, 0.0535, 0.6714], ["O", 0.0094, 0.9577, 0.5745], ["O", 0.4811, 0.7362, 0.8137], ["Al", 0.9687, 0.5066, 0.6699], ["O", 0.9696, 0.394, 0.6248], ["Ho", 0.0302, 0.7867, 0.5267], ["Ho", 0.1509, 0.529, 0.5935], ["O", 0.7093, 0.7889, 0.8544], ["O", 0.2626, 0.5073, 0.7674], ["O", 0.2698, 0.6664, 0.8782], ["Ho", 0.3617, 0.1696, 0.6217], ["O", 0.8835, 0.9655, 0.8111], ["O", 0.7576, 0.2534, 0.4546], ["Ho", 0.0252, 0.2422, 0.748], ["O", 0.6487, 0.0452, 0.9765], ["O", 0.1324, 0.5888, 0.6642], ["Ho", 0.5195, 0.7745, 0.6904], ["O", 0.0586, 0.5373, 0.8306], ["O", 0.7879, 0.0737, 0.7189], ["Ho", 0.3885, 0.4023, 0.7133], ["O", 0.0451, 0.8839, 0.976], ["Al", 0.3583, 0.8631, 0.7984], ["O", 0.1589, 0.7973, 0.7986], ["Ho", 0.0847, 0.1505, 0.536], ["O", 0.3615, 0.801, 0.4867], ["Ho", 0.2985, 0.0376, 0.7163], ["O", 0.4138, 0.0362, 0.7817], ["Al", 0.1212, 0.6968, 0.8456], ["O", 0.8392, 0.0193, 0.9035], ["O", 0.9684, 0.4453, 0.7235], ["Ho", 0.5238, 0.6771, 0.8843], ["O", 0.8695, 0.2311, 0.5518], ["O", 0.218, 0.7594, 0.5762], ["Al", 0.8556, 0.8927, 0.8639], ["O", 0.7529, 0.7509, 0.9749], ["O", 0.461, 0.7702, 0.9498], ["Ho", 0.727, 0.4689, 0.7317], ["O", 0.2114, 0.3268, 0.5631], ["O", 0.545, 0.1952, 0.8474], ["O", 0.4866, 0.1666, 0.4573], ["O", 0.6545, 0.8555, 0.562], ["Ho", 0.8457, 0.4582, 0.837], ["Al", 0.8203, 0.3273, 0.5996], ["Al", 0.5185, 0.4985, 0.6066], ["O", 0.9594, 0.8078, 0.7357], ["O", 0.9567, 0.6399, 0.5729], ["O", 0.1603, 0.268, 0.804], ["O", 0.8454, 0.4508, 0.976], ["O", 0.149, 0.6706, 0.4786], ["O", 0.0635, 0.9905, 0.4803], ["Al", 0.6562, 0.745, 0.7986], ["O", 0.5355, 0.5737, 0.7124], ["Al", 0.8082, 0.8865, 0.7175], ["Al", 0.9606, 0.1486, 0.9053], ["O", 0.7429, 0.1762, 0.6271], ["O", 0.5263, 0.6777, 0.6219], ["Ho", 0.645, 0.1407, 0.781], ["O", 0.9514, 0.1626, 0.974], ["O", 0.5767, 0.8585, 0.4543], ["O", 0.1445, 0.4342, 0.9518], ["O", 0.3511, 0.4461, 0.4553], ["Al", 0.2072, 0.4349, 0.818], ["Al", 0.0212, 0.9113, 0.7798], ["O", 0.8695, 0.2955, 0.8904], ["O", 0.1303, 0.0996, 0.8969], ["Ho", 0.7645, 0.6975, 0.609], ["Ho", 0.3934, 0.3193, 0.5232], ["O", 0.8299, 0.9457, 0.4553], ["O", 0.7437, 0.592, 0.7894], ["O", 0.0472, 0.352, 0.4555], ["O", 0.2627, 0.2292, 0.9778], ["O", 0.3229, 0.9314, 0.8548], ["O", 0.2647, 0.0482, 0.5692], ["O", 0.0121, 0.801, 0.8759], ["O", 0.5171, 0.1916, 0.5647], ["Ho", 0.2018, 0.8873, 0.9117], ["Ho", 0.7049, 0.074, 0.5613], ["O", 0.4273, 0.5274, 0.5553], ["O", 0.4273, 0.512, 0.9451], ["O", 0.5615, 0.3135, 0.974], ["O", 0.638, 0.548, 0.4547], ["O", 0.8181, 0.3016, 0.7866], ["Al", 0.2588, 0.5194, 0.9154], ["O", 0.6548, 0.4929, 0.8791], ["O", 0.3357, 0.81, 0.735], ["O", 0.8157, 0.6014, 0.6724]]}, "structure_after_r2scan": {"lattice_angstrom": [[8.708, 4.354, 0.0], [-4.354, 8.708, 0.0], [0.0, 0.0, 30.352]], "sites_fractional": [["Si", 0.9861, 0.9844, 0.4375], ["Si", 0.3274, 0.126, 0.4379], ["Si", 0.1974, 0.4016, 0.4292], ["Si", 0.4967, 0.5033, 0.4267], ["Si", 0.4155, 0.8161, 0.4404], ["Si", 0.7022, 0.9006, 0.4255], ["Si", 0.6204, 0.2075, 0.4258], ["Si", 0.9063, 0.3009, 0.4288], ["Si", 0.7831, 0.5955, 0.4267], ["Si", 0.0711, 0.6756, 0.4321], ["C", 0.2559, 0.2517, 0.3958], ["C", 0.3508, 0.9586, 0.4021], ["C", 0.4425, 0.6592, 0.3974], ["C", 0.5529, 0.3537, 0.3926], ["C", 0.6545, 0.0527, 0.3921], ["C", 0.7457, 0.7485, 0.3919], ["C", 0.8478, 0.4474, 0.3932], ["C", 0.9567, 0.1433, 0.3976], ["C", 0.0463, 0.8428, 0.3987], ["C", 0.1441, 0.546, 0.3932], ["Si", 0.1043, 0.197, 0.3604], ["Si", 0.1996, 0.9005, 0.3631], ["Si", 0.296, 0.6031, 0.3598], ["Si", 0.4008, 0.3006, 0.3582], ["Si", 0.4982, 0.0018, 0.3599], ["Si", 0.5941, 0.7012, 0.3585], ["Si", 0.7008, 0.4005, 0.3571], ["Si", 0.8064, 0.0998, 0.3584], ["Si", 0.9005, 0.7986, 0.3588], ["Si", 0.9979, 0.4981, 0.3576], ["C", 0.15, 0.05, 0.3228], ["C", 0.45, 0.15, 0.3228], ["C", 0.35, 0.45, 0.3228], ["C", 0.65, 0.55, 0.3228], ["C", 0.55, 0.85, 0.3228], ["C", 0.85, 0.95, 0.3228], ["C", 0.75, 0.25, 0.3228], ["C", 0.05, 0.35, 0.3228], ["C", 0.95, 0.65, 0.3228], ["C", 0.25, 0.75, 0.3228], ["Si", 0.0, 0.0, 0.2869], ["Si", 0.3, 0.1, 0.2869], ["Si", 0.2, 0.4, 0.2869], ["Si", 0.5, 0.5, 0.2869], ["Si", 0.4, 0.8, 0.2869], ["Si", 0.7, 0.9, 0.2869], ["Si", 0.6, 0.2, 0.2869], ["Si", 0.9, 0.3, 0.2869], ["Si", 0.8, 0.6, 0.2869], ["Si", 0.1, 0.7, 0.2869], ["C", 0.25, 0.25, 0.251], ["C", 0.35, 0.95, 0.251], ["C", 0.45, 0.65, 0.251], ["C", 0.55, 0.35, 0.251], ["C", 0.65, 0.05, 0.251], ["C", 0.75, 0.75, 0.251], ["C", 0.85, 0.45, 0.251], ["C", 0.95, 0.15, 0.251], ["C", 0.05, 0.85, 0.251], ["C", 0.15, 0.55, 0.251], ["Si", 0.1, 0.2, 0.2152], ["Si", 0.2, 0.9, 0.2152], ["Si", 0.3, 0.6, 0.2152], ["Si", 0.4, 0.3, 0.2152], ["Si", 0.5, 1.0, 0.2152], ["Si", 0.6, 0.7, 0.2152], ["Si", 0.7, 0.4, 0.2152], ["Si", 0.8, 0.1, 0.2152], ["Si", 0.9, 0.8, 0.2152], ["Si", 1.0, 0.5, 0.2152], ["C", 0.15, 0.05, 0.1793], ["C", 0.45, 0.15, 0.1793], ["C", 0.35, 0.45, 0.1793], ["C", 0.65, 0.55, 0.1793], ["C", 0.55, 0.85, 0.1793], ["C", 0.85, 0.95, 0.1793], ["C", 0.75, 0.25, 0.1793], ["C", 0.05, 0.35, 0.1793], ["C", 0.95, 0.65, 0.1793], ["C", 0.25, 0.75, 0.1793], ["Si", 0.0, 0.0, 0.1435], ["Si", 0.3, 0.1, 0.1435], ["Si", 0.2, 0.4, 0.1435], ["Si", 0.5, 0.5, 0.1435], ["Si", 0.4, 0.8, 0.1435], ["Si", 0.7, 0.9, 0.1435], ["Si", 0.6, 0.2, 0.1435], ["Si", 0.9, 0.3, 0.1435], ["Si", 0.8, 0.6, 0.1435], ["Si", 0.1, 0.7, 0.1435], ["C", 0.25, 0.25, 0.1076], ["C", 0.35, 0.95, 0.1076], ["C", 0.45, 0.65, 0.1076], ["C", 0.55, 0.35, 0.1076], ["C", 0.65, 0.05, 0.1076], ["C", 0.75, 0.75, 0.1076], ["C", 0.85, 0.45, 0.1076], ["C", 0.95, 0.15, 0.1076], ["C", 0.05, 0.85, 0.1076], ["C", 0.15, 0.55, 0.1076], ["Si", 0.0986, 0.2037, 0.0731], ["Si", 0.2006, 0.8995, 0.0722], ["Si", 0.3007, 0.6004, 0.0688], ["Si", 0.3998, 0.301, 0.0718], ["Si", 0.5016, 0.9961, 0.0732], ["Si", 0.5964, 0.6974, 0.0699], ["Si", 0.6977, 0.401, 0.0708], ["Si", 0.8004, 0.1, 0.0729], ["Si", 0.9017, 0.8007, 0.0709], ["Si", 0.0032, 0.5034, 0.0702], ["C", 0.1462, 0.0542, 0.039], ["C", 0.4528, 0.1456, 0.039], ["C", 0.3474, 0.4447, 0.0318], ["C", 0.6416, 0.5465, 0.0309], ["C", 0.5507, 0.8512, 0.0354], ["C", 0.8486, 0.9535, 0.0359], ["C", 0.7524, 0.248, 0.0366], ["C", 0.0508, 0.3503, 0.0353], ["C", 0.9561, 0.6545, 0.0321], ["C", 0.2554, 0.756, 0.0333], ["Si", 0.9957, 0.0165, 0.0034], ["Si", 0.2993, 0.0998, 0.0069], ["Si", 0.1995, 0.3755, 0.9959], ["Si", 0.4936, 0.4682, 0.9917], ["Si", 0.4049, 0.8215, 0.9958], ["Si", 0.7015, 0.8962, 0.0003], ["Si", 0.6048, 0.1816, 0.0048], ["Si", 0.8987, 0.3089, 0.0016], ["Si", 0.7996, 0.6021, 0.9999], ["Si", 0.1045, 0.7301, 0.9951], ["O", 0.6852, 0.8338, 0.7474], ["O", 0.173, 0.6841, 0.9498], ["O", 0.2487, 0.8788, 0.6659], ["Ho", 0.4926, 0.7584, 0.5496], ["O", 0.2881, 0.4057, 0.8652], ["O", 0.9157, 0.6437, 0.4547], ["O", 0.563, 0.3084, 0.7359], ["O", 0.3341, 0.9683, 0.9759], ["O", 0.2607, 0.1679, 0.4846], ["O", 0.1277, 0.0408, 0.7471], ["Ho", 0.1961, 0.7117, 0.7214], ["Ho", 0.6385, 0.3092, 0.8989], ["O", 0.7724, 0.8773, 0.6631], ["O", 0.4408, 0.4171, 0.6303], ["Ho", 0.3058, 0.1664, 0.8446], ["O", 0.3091, 0.2286, 0.6795], ["Al", 0.2211, 0.9052, 0.6099], ["Al", 0.7199, 0.0589, 0.6675], ["O", 0.7388, 0.4604, 0.5969], ["O", 0.5389, 0.0347, 0.6698], ["O", 0.0666, 0.9426, 0.5796], ["O", 0.5003, 0.7482, 0.8154], ["Al", 0.9969, 0.4735, 0.6743], ["O", 0.0058, 0.3832, 0.6239], ["Ho", 0.1155, 0.783, 0.5301], ["Ho", 0.1871, 0.5125, 0.5993], ["O", 0.7367, 0.7928, 0.8497], ["O", 0.2666, 0.5191, 0.7626], ["O", 0.2865, 0.672, 0.8769], ["Ho", 0.438, 0.188, 0.6222], ["O", 0.9236, 0.9869, 0.8088], ["O", 0.7596, 0.2533, 0.4544], ["Ho", 0.9779, 0.2047, 0.7606], ["O", 0.6499, 0.0438, 0.9762], ["O", 0.1687, 0.5459, 0.6724], ["Ho", 0.5483, 0.7839, 0.6865], ["O", 0.0647, 0.5449, 0.8286], ["O", 0.8073, 0.0716, 0.7201], ["Ho", 0.3871, 0.4205, 0.7062], ["O", 0.0462, 0.8845, 0.9747], ["Al", 0.3787, 0.8741, 0.7987], ["O", 0.1906, 0.8024, 0.7956], ["Ho", 0.1248, 0.1379, 0.5448], ["O", 0.3555, 0.8123, 0.4897], ["Ho", 0.3222, 0.0411, 0.7136], ["O", 0.4155, 0.0528, 0.782], ["Al", 0.1433, 0.6993, 0.8416], ["O", 0.8519, 0.0152, 0.9014], ["O", 0.9455, 0.3722, 0.7178], ["Ho", 0.5352, 0.6938, 0.8842], ["O", 0.9112, 0.2186, 0.5533], ["O", 0.2811, 0.752, 0.5802], ["Al", 0.8787, 0.9006, 0.8593], ["O", 0.7527, 0.7503, 0.9748], ["O", 0.4647, 0.7719, 0.9498], ["Ho", 0.7312, 0.4667, 0.7287], ["O", 0.2443, 0.3298, 0.5611], ["O", 0.5338, 0.2131, 0.8478], ["O", 0.4893, 0.1686, 0.4566], ["O", 0.6948, 0.8621, 0.5599], ["Ho", 0.8512, 0.4692, 0.8384], ["Al", 0.8551, 0.3193, 0.5993], ["Al", 0.5639, 0.5082, 0.6009], ["O", 0.9858, 0.8059, 0.7364], ["O", 0.0142, 0.6417, 0.5747], ["O", 0.1543, 0.2707, 0.8012], ["O", 0.8458, 0.4516, 0.9759], ["O", 0.1622, 0.6536, 0.4742], ["O", 0.0674, 0.984, 0.4837], ["Al", 0.6716, 0.7415, 0.7968], ["O", 0.5495, 0.5769, 0.7052], ["Al", 0.8336, 0.8835, 0.719], ["Al", 0.9606, 0.1534, 0.9049], ["O", 0.7586, 0.1712, 0.624], ["O", 0.5778, 0.684, 0.6169], ["Ho", 0.6213, 0.1618, 0.7824], ["O", 0.9512, 0.1625, 0.9736], ["O", 0.575, 0.8554, 0.4559], ["O", 0.1523, 0.4377, 0.9502], ["O", 0.3544, 0.445, 0.4542], ["Al", 0.2066, 0.4391, 0.8115], ["Al", 0.0541, 0.9132, 0.778], ["O", 0.8623, 0.2989, 0.8917], ["O", 0.1323, 0.1058, 0.8958], ["Ho", 0.8171, 0.696, 0.6103], ["Ho", 0.4183, 0.3279, 0.5205], ["O", 0.8292, 0.9488, 0.4561], ["O", 0.7526, 0.5857, 0.7868], ["O", 0.0501, 0.3531, 0.4543], ["O", 0.2624, 0.2296, 0.9773], ["O", 0.3367, 0.9415, 0.8555], ["O", 0.3059, 0.0496, 0.588], ["O", 0.0339, 0.8078, 0.8705], ["O", 0.5547, 0.198, 0.5557], ["Ho", 0.2089, 0.8919, 0.9099], ["Ho", 0.736, 0.0763, 0.5543], ["O", 0.4895, 0.5319, 0.5468], ["O", 0.4358, 0.5109, 0.9432], ["O", 0.5633, 0.3135, 0.9731], ["O", 0.6404, 0.5471, 0.4535], ["O", 0.8, 0.3012, 0.7946], ["Al", 0.2658, 0.5223, 0.9128], ["O", 0.662, 0.5113, 0.8784], ["O", 0.3842, 0.8241, 0.7378], ["O", 0.8608, 0.5934, 0.6735]]}, "definitions": "The barrier for holes is the channel's valence edge less the insulator's, and that for electrons is the insulator's conduction edge less the channel's. By our own rule, the glass's valence edge passes over one filled level for every 20 anions, which in oxides usually puts it 0.2 to 0.7 eV under the highest, and with nitrogen can put it further. Its conduction edge passes over up to as many empty levels that are spread over fewer than ten atoms.", "run_times": ["r²SCAN and HSE06 on the channel's crystal in our DFT code (8 atoms): 9 s on 16 vCPUs (AMD EPYC).", "melt, quench and vibrations of the glass with PET-MAD, 6 runs (105 atoms): 2,509 to 5,559 s each on 4 vCPUs (AMD EPYC).", "r²SCAN relaxation of the glass in our DFT code, 6 runs (105 atoms): 148 to 268 s each on 16 vCPUs (AMD EPYC, Intel Xeon).", "levels of the glass in our DFT code, once with HSE06 and twice with dielectric-dependent PBE0, 6 runs (105 atoms): 164 to 646 s each on 16 vCPUs (AMD EPYC, Intel Xeon).", "melt and quench of the insulator on the channel with PET-MAD, 10 runs (235 atoms): 558 to 3,200 s each on 16 vCPUs (AMD EPYC, Intel Xeon).", "r²SCAN relaxation of the stack in our DFT code, 10 runs (235 atoms): 97 to 312 s each on 16 vCPUs (AMD EPYC, Intel Xeon)."]}